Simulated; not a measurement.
{"formula": "Ti3P2S8", "space_group": "P-3m1", "property": "one free layer's structure and bands, and the energy to peel it off the crystal", "method": {"name": "r²SCAN+rVV10", "program": "dft", "known_error": "Layers with moments or a Hubbard U are all but untested against measurement, and in our tests of r²SCAN+rVV10 on others its exfoliation energies lay within the wide scatter of measurements for three crystals and 35% under the one measurement for a fourth, and of gapless layers only graphene has been compared, whose work function it put 0.3 eV too low."}, "notes": ["The layer's values leave out spin–orbit coupling.", "The free layer keeps the order of spins that it has within the crystal, and no other was tried.", "r²SCAN can give a metal moments that the real one lacks, so the layer's may be false, and so may the bands that it has with them.", "The layer was relaxed with about 14 Å of vacuum between its images, keeping its symmetry, and wasn't tested for distortions or unstable vibrations. Its cell is converged to about 0.3% by its stress, with any steps made between relaxations in fixed cells.", "The space group and the ground state are the bulk crystal's, as are the sizes of the errors in the later notes, though their warnings about the method hold for the layer too.", "The remaining notes are on the crystal's structure and ground state.", "Without a U, r²SCAN+rVV10 can turn an insulating sulfide or selenide with moments into a metal, as r²SCAN did GaV₄S₈ in our tests, though most such metals had no gap in HSE06 either.", "r²SCAN+rVV10 can give a metal moments that are too large, or that the real one lacks, and can choose the wrong order."], "caution": "Some of these results are doubtful; see the notes after them.", "structure": {"free_layer": {"layer_group_in_its_standard_setting": "p-3m1", "cell": {"a": 6.965, "b": 6.965, "gamma": 120.0}, "columns": ["element", "x", "y", "height_Å", "moment_within_its_sphere_μB"], "atoms": [["Ti", 0.0, 0.5, 0.0, 0.55], ["Ti", 0.5, 0.0, 0.0, 0.55], ["Ti", 0.5, 0.5, 0.0, 0.55], ["P", 0.3333, 0.6667, -2.459, 0.0], ["P", 0.6667, 0.3333, 2.459, 0.0], ["S", 0.1738, 0.3476, -1.515, -0.01], ["S", 0.1738, 0.8262, -1.515, -0.01], ["S", 0.6524, 0.8262, -1.515, -0.01], ["S", 0.6667, 0.3333, -1.352, -0.03], ["S", 0.3333, 0.6667, 1.352, -0.03], ["S", 0.3476, 0.1738, 1.515, -0.01], ["S", 0.8262, 0.1738, 1.515, -0.01], ["S", 0.8262, 0.6524, 1.515, -0.01]], "relaxed_in": "r²SCAN+rVV10"}, "bulk_crystal": {"cell": {"a": 6.932, "c": 7.063}, "sites": [["Ti", "3e", 0.5, 0, 0], ["P", "2d", "1/3", "2/3", 0.3465], ["S", "2d", "1/3", "2/3", 0.8092], ["S", "6i", 0.1725, 0.8275, 0.2159]], "relaxed_in": "r²SCAN+rVV10", "starting_structure": "a calculated one from the Open Quantum Materials Database"}}, "values": {"exfoliation_energy_meV_per_Å2": 12.6, "exfoliation_energy_meV_per_atom": 40, "exfoliation_energy_from_a_better_stacking_meV_per_Å2": 20.3, "layer_band_gap_eV": 0.0, "layer_gap_of_one_spin_eV": 1.55, "layer_work_function_eV": 4.61, "layer_magnetic_order": "ferromagnetic", "layer_net_moment_μB_per_formula_unit": 2.0, "layer_thickness_between_outermost_nuclei_Å": 4.92, "layer_strain_when_freed_percent": 0.5, "layer_spacing_in_the_crystal_Å": 7.06, "shortest_contact_between_layers_Å": 3.27}, "ground_state": {"method": "r²SCAN+rVV10", "program": "dft", "energy_above_hull_meV_per_atom": 128, "magnetic_order": "ferromagnetic"}, "notes_on_the_results": {"notes": ["By an estimate from runs of rigid layers, the crystal would gain 7.7 meV/Å² by sliding its layers to another stacking.", "The layer is a half-metal, whose Fermi level lies in the gap of one spin.", "The shortest contact between the crystal's layers is P–S, which may be partly a chemical bond, unlike those in the van der Waals crystals of our tests."]}, "run_times": {"this_property": ["r²SCAN+rVV10 single point, 28 runs (13 atoms, spin-polarised): from 10 s (64 k-points, cell with vacuum) to 79 s (640 k-points) on 16 vCPUs (AMD EPYC), summing to 24 min.", "r²SCAN+rVV10 relaxation in a fixed cell, 3 runs (13 atoms, 64 k-points, spin-polarised, cell with vacuum, 5 steps): 16 to 19 s each on 16 vCPUs (AMD EPYC), summing to 53 s.", "r²SCAN+rVV10 single point with band energies, 2 runs (13 atoms, 64 k-points, spin-polarised, cell with vacuum): 15 s (bands at 12 k-points) and 28 s (bands at 57 k-points) on 16 vCPUs (AMD EPYC).", "Together these used 6.8 vCPU-hours."]}}